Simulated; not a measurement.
{"formula": "La6Ir4Pd", "space_group": "I-42m", "property": "optical response and colour of a metal", "method": {"name": "r²SCAN", "program": "dft", "known_error": "In our tests on 21 metals, its reflectance near 633 nm missed the measured one by 4 percentage points in the median, but by 19 to 28 in copper, TiN and AuAl₂, and in an earlier test by 38 in VN."}, "notes": ["The spectrum is that of independent particles, without local fields or spin–orbit coupling. The free electrons' damping isn't calculated, but taken as 0.1 eV. The transitions between bands are smeared by 0.1 eV, and their lifetimes, which would smooth peaks and dips, are left out.", "A reflectance is a flat surface's at normal incidence, and the colour is that of its mirror reflection in daylight. They and ε are means over polarisations. The film is free-standing and has that mean ε, and the sunlight is AM1.5G. The sphere is far smaller than the wavelength, and a value for a range is a mean over photon energy.", "r²SCAN misplaces the f levels of La, so the transitions from or to them are unreliable.", "The lowest plasmon is taken as the first energy at which ε₁ rises through zero with an ε₂ under 2, or under 5 if that zero is sharp. The strongest peak of energy loss can lie far higher. Over 8 eV ε₁ often grazes zero, so the plasmon can be many eV wide, and another zero could have counted. Its energy hasn't been tested against measurement."], "structure": {"cell": {"a": 5.854, "c": 16.509}, "sites": [["La", "4c", 0, 0.5, 0], ["La", "8i", 0.2334, 0.2334, 0.3214], ["Ir", "8i", 0.2301, 0.2301, 0.1385], ["Pd", "2a", 0, 0, 0]], "relaxed_in": "r²SCAN", "starting_structure": "a calculated one from the Alexandria database"}, "values": {"unscreened_plasma_energy_of_free_electrons_eV": 3.04, "least_unscreened_plasma_energy_over_polarisations_eV": 2.73, "polarisation_of_plasmon_and_onset": "across c", "lowest_plasmon_eV": 11.39, "interband_onset_eV": null, "reflectance_percent": {"450 nm": 50, "550 nm": 53, "633 nm": 50, "650 nm": 50}, "permittivity_at_633_nm": {"ε1": 6.3, "ε2": 22}, "interband_ε2": {"0.5 eV": 56, "0.75 eV": 39, "1 eV": 24, "1.25 eV": 21, "1.5 eV": 19, "2 eV": 22, "3 eV": 19, "5 eV": 9.4}, "colour_CIELAB": {"L*": 77, "a*": -2, "b*": 2, "C*": 3}, "sunlight_absorbed_by_an_opaque_piece_percent": 46, "daylight_through_a_10_nm_film_percent": 21, "width_of_hyperbolic_range_eV": 0.0, "absorption_of_a_small_sphere_in_water_um2_per_um3": {"400 to 700 nm": 12, "700 to 1350 nm": 6.0}, "mean_interband_ε2_from_800_to_2500_nm": 30}, "ground_state": {"method": "r²SCAN", "program": "dft", "energy_above_hull_meV_per_atom": 80, "magnetic_order": "none"}, "notes_on_the_results": {"notes": ["The free electrons' plasma energy is 3.04 eV (3.2 across c and 2.7 along c). The plasmon is given for light polarised across c, where the crystal conducts best. That polarisation's ε₁ first rises through zero at 0.93 eV, but with an ε₂ of 29 that is too damped to count as a plasmon. The lowest zero that is sharp, or has little loss, is the plasmon at 11.39 eV.", "For light polarised across c, the ε₂ of the transitions between bands is already over 1 at 0.3 eV, the lowest energy that is looked at, so no onset is given. A clear window, in which it stays under 1 just above the plasmon, is looked for only where the plasmon lies under 5 eV.", "At 633 nm, by axis, ε is 5.1 + 27i across c and 8.6 + 12i along c. Depending on the polarisation, it reflects 56% across c and 39% along c, a contrast of 17 points.", "The absorption of a small sphere of it in water has no strong, clear peak between 0.5 and 5 eV, but rises to 56 μm² per μm³ by 5 eV. The sphere's plasmon needs ε₁ near −3.5 and a small ε₂.", "From 0.93 eV to 1.45 eV, ε₁ is negative for one polarisation and positive for another, and that is the widest of several such stretches. But to count as hyperbolic it has to be larger in size than ε₂ in both, and no such range is 0.05 eV wide. Within that stretch it comes nearest at 1.32 eV, where ε is 8.7 + 22i across c and −5.9 + 15i along c."]}, "run_times": {"this_property": ["r²SCAN single point with independent-particle optics (11 atoms, 243 k-points, 253 bands, k·p interpolation between the k-points): 2.6 min on 4 vCPUs (AMD EPYC)."]}}